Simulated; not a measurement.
{"formula": "Ag2(NH3)4SO4", "space_group": "P-42_1c", "property": "band gap", "method": {"name": "HSE06, without phonons or spin–orbit coupling, but for the values that name the coupling", "program": "dft"}, "structure": {"cell": {"a": 8.359, "c": 6.253}, "sites": [["Ag", "4d", 0, 0.5, 0.0097], ["O", "8e", 0.0595, 0.1327, 0.1361], ["N", "8e", 0.1129, 0.7256, 0.4924], ["H", "8e", 0.0659, 0.7869, 0.3653], ["H", "8e", 0.1021, 0.7952, 0.626], ["H", "8e", 0.2322, 0.7072, 0.4645], ["S", "2a", 0, 0, 0]], "relaxed_in": "r²SCAN+rVV10", "starting_structure": "a measured one from the Crystallography Open Database"}, "values": {"band_gap_eV": 4.24, "gap_type": "direct", "valence_top_at": "Γ", "conduction_bottom_at": "Γ", "least_direct_gap_eV": 4.24, "band_gap_with_spin_orbit_eV": 4.23}, "ground_state": {"method": "r²SCAN+rVV10", "program": "dft", "energy_above_hull_meV_per_atom": 43, "band_gap_eV": 3.09, "magnetic_order": "none"}, "notes_on_the_results": {"notes": ["The gap with spin–orbit coupling is HSE06's, less the 0.01 eV that the coupling takes from the gap in r²SCAN on this structure."], "on_the_method": {"known_error": "In our tests on crystals other than halides to which it gave 4 to 6 eV, HSE06 missed 14 measured band gaps by 0.4 eV on average, nearly always too narrow, and 28 edges of absorption by as much, either way."}}, "run_times": {"this_property": ["HSE06 single point with band energies (46 atoms, 3×3×3 k-mesh, bands at 2 k-points): 42 s on 16 vCPUs (AMD EPYC).", "r²SCAN single point (46 atoms, 24 k-points): 20 s on 4 vCPUs (AMD EPYC).", "r²SCAN single point (46 atoms, 96 k-points): 16 s on 16 vCPUs (AMD EPYC).", "r²SCAN single point with band energies (46 atoms, 24 k-points, bands at 58 k-points): 26 s on 16 vCPUs (AMD EPYC).", "r²SCAN single point with band energies (46 atoms, 24 k-points, bands at 5 k-points): 23 s on 4 vCPUs (AMD EPYC).", "r²SCAN+SOC single point with band energies (46 atoms, 24 k-points, with a search for the band edges over many further k-points): 1.9 min on 16 vCPUs (AMD EPYC).", "Together these used 55 vCPU-minutes.", "Of these, the runs added for a study of the band edges with spin–orbit coupling (methods run: r²SCAN, r²SCAN+SOC) used 44 vCPU-minutes.", "A calculation may also rest on runs that weren't added for it."]}}